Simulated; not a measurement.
{"formula": "CoMnS4", "space_group": "P2_1/c", "property": "electric field gradients and quadrupole couplings", "method": {"name": "r²SCAN", "program": "dft", "known_error": "In our tests on 74 crystals, none a known magnet or with a U, 83 quadrupole couplings lay typically 10% from the measured ones, but small ones can be far off, and in four salts with nearly degenerate d orbitals Fe's Mössbauer splittings were mostly 1.6 to 3 times too large."}, "notes": ["The gradients are for atoms at rest. Vzz is the tensor's principal value of largest size. A coupling is the size of eQVzz/h, for the isotope's tabulated quadrupole moment Q (Stone, IAEA, INDC(NDS)-0833, 2021). A site's number counts its element's sites in the structure's order.", "The gradients are those of the magnetic state, whose order, uneven filling of the orbitals or slight distortion can give a site a gradient or an asymmetry that the structure's symmetry forbids. Where it makes a site's atoms differ, the largest is given. An NQR line leaves out the hyperfine field of that order, which would split it.", "The remaining notes are on the crystal's structure and ground state.", "Without a U, r²SCAN can turn an insulating sulfide or selenide with moments into a metal, as r²SCAN did GaV₄S₈ in our tests, though most such metals had no gap in HSE06 either.", "r²SCAN can give a metal moments that are too large, or that the real one lacks, and can choose the wrong order."], "caution": "Some of these results are doubtful; see the notes after them.", "structure": {"cell": {"a": 6.461, "b": 4.56, "c": 6.512, "beta": 116.78}, "sites": [["Co", "2a", 0, 0, 0], ["Mn", "2d", 0.5, 0, 0.5], ["S", "4e", 0.1936, 0.1962, 0.8124], ["S", "4e", 0.3139, 0.691, 0.1915]], "relaxed_in": "r²SCAN", "starting_structure": "a calculated one from the Alexandria database"}, "values": {"sites": {"Co": {"Vzz_1e21_V_per_m2": -2.55, "asymmetry": 0.85, "Vzz_axis": "at 69° to its shortest bond (to S)", "isotope": "59Co", "quadrupole_coupling_size_MHz": 25.9, "highest_NQR_line_MHz": 5.13}, "Mn": {"Vzz_1e21_V_per_m2": -4.93, "asymmetry": 0.54, "isotope": "55Mn", "quadrupole_coupling_size_MHz": 39.3, "highest_NQR_line_MHz": 11.2}, "S1": {"Vzz_1e21_V_per_m2": 16.8, "asymmetry": 0.28, "isotope": "33S", "quadrupole_coupling_size_MHz": 28.1, "highest_NQR_line_MHz": 14.2}, "S2": {"Vzz_1e21_V_per_m2": 16.3, "asymmetry": 0.13, "isotope": "33S", "quadrupole_coupling_size_MHz": 27.3, "highest_NQR_line_MHz": 13.7}}}, "ground_state": {"method": "r²SCAN", "program": "dft", "energy_above_hull_meV_per_atom": 112, "magnetic_order": "ferrimagnetic"}, "notes_on_the_results": {"notes": ["By Löwdin's projections, Co's d orbitals hold 7.81 electrons, and dxy + dx²−y² − (dxz + dyz)/2 − dz² is −0.06, with z along the axis of Vzz. These counts move charge from anions to cations, so they compare only between sites with like neighbours, and to about 0.03 electron. A positive imbalance makes Vzz more positive, but uneven p orbitals, which aren't counted, often outweigh it.", "At Mn, S1 and S2, a coarser mesh of k-points may change the gradient by up to a quarter, or by 0.04 × 10²¹ V/m² where it is small.", "Where the asymmetry is near 1, Vzz's sign and axis say little."]}, "run_times": {"this_property": ["r²SCAN single point with electric field gradients, 2 runs (12 atoms, spin-polarised): 59 s (576 k-points) and 1.8 min (1,080 k-points) on 16 vCPUs (AMD EPYC).", "r²SCAN single point (12 atoms, 576 k-points, spin-polarised): 64 s on 16 vCPUs (AMD EPYC).", "Together these used 61 vCPU-minutes."]}}